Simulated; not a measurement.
{"formula": "Ga3AlN4", "space_group": "Pm", "property": "band gap's change with temperature", "method": {"name": "the non-adiabatic theory of Allen, Heine and Cardona, with r²SCAN's electrons and harmonic phonons from displaced atoms in a supercell, and a learned potential's thermal expansion", "program": "VASP 6.6.1, with our DFT code for the Born charges, the electronic permittivity and the expansion's effect on the gap; UPET 0.3.1 for the learned potentials; phonopy 4.13.0 to test the phonons; and our own scripts for the force constants, the longest polar waves, Fröhlich's estimate and the expansion", "known_error": "In our tests on tetrahedral group IV, III–V and II–VI semiconductors, 12 slopes near 300 K were typically 12% off measurement, mostly too gentle, and 15 zero-point shifts 40% off (most against the values in Miglio et al., arXiv:2011.12765), mostly too large in size, but other crystals may err far more: in LiH the method missed nearly all of the gap's measured fall from 0 to 300 K."}, "notes": ["Each shift, and each change of the cell, is from the static crystal, whose atoms are at rest. A band edge's shift is positive upward in energy. The edges' wave vectors are the ground state's, and a real or warm crystal may order its valleys otherwise. Excitons, spin–orbit coupling and the phonons' anharmonicity are left out.", "The thermal expansion is by the quasi-harmonic approximation to first order, in the learned potential PET-OMAD, on a structure that the potential relaxed and DFT didn't. Its strains are put on the cell that is given, and DFT gives their effect on the gap.", "Such potentials' expansions are typically 10 to 20% off measurement, and sometimes far more, and they often err on which axis expands more.", "The phonons were calculated in one supercell, of 96 atoms and with one wave vector for its electrons, and interpolated to a mesh of 16×26×16, with a correction for longer polar waves.", "A broadening of the levels by 20 meV leaves the polar phonons' part of the slope unsure by about 20%, and usually too steep.", "The interpolation has the atoms' dipoles but not their quadrupoles, which overstates the piezoelectric coupling to sound, and can steepen the gap's fall by a few hundredths of a meV/K.", "Fröhlich's binding, αħω, is what the field of the polar phonons alone would give a carrier at its band edge, and is only for comparison. Its mass is the square of the mean of √m over directions and over the edge's bands, a polar phonon's energy from the edge.", "The gap at 300 K is the ground state's gap plus the shift, so it has that gap's error.", "The remaining notes are on the crystal's structure and ground state.", "The gap in r²SCAN is typically 20 to 30% too narrow, by our tests."], "structure": {"cell": {"a": 5.139, "b": 3.163, "c": 5.477, "beta": 90.04}, "sites": [["Ga", "1a", 0, 0, 0], ["Ga", "1a", 0.4994, 0, 0.6653], ["Ga", "1b", 0.0001, 0.5, 0.4964], ["Al", "1b", 0.4987, 0.5, 0.1642], ["N", "1a", 0.3819, 0, 0.0055], ["N", "1a", 0.879, 0, 0.6653], ["N", "1b", 0.3798, 0.5, 0.4909], ["N", "1b", 0.8675, 0.5, 0.1642]], "relaxed_in": "r²SCAN", "starting_structure": "a calculated one from the Materials Project"}, "values": {"slope_at_300_K_meV_per_K": -0.41, "zero_point_shift_meV": -285, "shift_at_300_K_meV": -348, "change_from_0_to_300_K_meV": -63, "band_gap_at_300_K_in_r²SCAN_eV": 2.54, "by_vibrations_at_a_fixed_lattice": {"slope_at_300_K_meV_per_K": -0.31, "zero_point_shift_meV": -227, "shift_at_300_K_meV": -278}, "by_thermal_expansion": {"slope_at_300_K_meV_per_K": -0.09, "zero_point_shift_meV": -58, "shift_at_300_K_meV": -70}, "valence_edge_at_a_fixed_lattice": {"at": "Γ", "slope_at_300_K_meV_per_K": 0.15, "zero_point_shift_meV": 124, "shift_at_300_K_meV": 149}, "conduction_edge_at_a_fixed_lattice": {"at": "Γ", "slope_at_300_K_meV_per_K": -0.17, "zero_point_shift_meV": -103, "shift_at_300_K_meV": -129}, "frohlich_coupling": {"hole": 1.4, "electron": 0.51}, "frohlich_binding_meV": {"hole": 135, "electron": 49}, "frohlich_mass_m_e": {"hole": 1.7, "electron": 0.23}, "mean_electronic_permittivity": 5.1, "mean_static_permittivity": 9.3, "mean_polar_phonon_meV": 96, "mean_phonon_meV": 56, "rms_displacement_along_one_axis_pm": {"N": {"0 K": 4.8, "300 K": 6.0}, "Al": {"0 K": 4.2, "300 K": 5.7}, "Ga": {"0 K": 3.5, "300 K": 5.7}}, "volume_change_in_a_learned_potential_percent": {"0 K": 0.78, "300 K": 0.93}, "axes_change_at_300_K_in_a_learned_potential_percent": {"a": 0.36, "b": 0.27, "c": 0.29}}, "measured": ["Measured on AlGa3N4 (alloy, P63mc): band gap 3.95 eV (film, 106 nm, 300 K, spectroscopic ellipsometry).", "Measured on Al0.25Ga0.75N (alloy, amorphous): optical gap 4.1 eV (film, from transmission cutoff near 300 nm, UV-visible transmission)."], "ground_state": {"method": "r²SCAN", "program": "our DFT code", "energy_above_hull_meV_per_atom": 4, "band_gap_eV": 2.89, "magnetic_order": "none"}, "notes_on_the_results": {"notes": ["A second learned potential, PET-MAD, gives its own expansion, likewise of a structure that it relaxed, which moves the gap by −53 meV at 0 K and −63 meV at 300 K, with a slope of −0.082 meV/K.", "Halving that mesh moves the shifts at 0 and 300 K by 12 and 9 meV, and the slope by 0.01 meV/K.", "In VASP's runs for the vibrations, the gap between the wave vectors of the ground state's edges is 2.87 eV before any shift.", "The remaining notes are on the crystal's structure and ground state.", "An estimate puts this formula's other structure higher. It rests on a stored DFT result in our DFT code's r²SCAN."]}, "run_times": {"this_property": ["Our DFT code, r²SCAN single point, 8 runs (8 atoms): from 8 s (168 k-points) to 17 s (400 k-points) on 4 vCPUs (AMD EPYC), summing to 1.9 min.", "Our DFT code, r²SCAN DFPT permittivity and Born charges with their ground state (8 atoms, 168 k-points, further k-points of its own for the field's response): 1.9 min on 4 vCPUs (AMD EPYC 7571).", "The learned potential PET-OMAD, relaxation, and quasi-harmonic phonons in supercells (8-atom unit cell): 2.5 min on 4 vCPUs (AMD EPYC).", "Our DFT code, r²SCAN single point with band energies, 7 runs (8 atoms, 90 k-points): from 9 s (bands at 64 k-points) to 14 s (bands at 94 k-points) on 4 vCPUs (AMD EPYC), summing to 80 s.", "The learned potential PET-MAD, relaxation, and quasi-harmonic phonons in supercells (8-atom unit cell): 2.9 min on 4 vCPUs (AMD EPYC)."]}}